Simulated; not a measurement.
{"property": "core-level binding energies and their shifts (XPS)", "surface": "bare Ru(0001)", "species": "GeCl4 (germanium tetrachloride), after a reaction on the surface. It is split into ClGe (bonded to the surface's Ru) and 3 × Cl (bonded to the surface's Ru). Within the adsorbate 3 Ge–Cl bonds opened.", "structure_from": "r²SCAN+rVV10 in our DFT code relaxed it, after a search with a learned potential. That search was for the whole adsorbate and met this product on the way, so other products may lie lower, and the barrier to it wasn't calculated. In that functional it lies at -6.19 eV from the clean slab and the free adsorbate.", "series": ["Core levels of the products of the adsorption of the compounds MCl4 on bare Ru(0001), changing the central atom M", "Core levels of the products of the adsorption of GeCl4 on the close-packed faces of bare metals, changing the metal", "Core levels of the products of the adsorption of GeCl4 on the metals, nitrides and oxides that meet in selective deposition, changing the surface", "Core levels of the products of the adsorption of GeCl4 on Ru(0001), changing how the surface is ended"], "slab": "The slab was cut from the bulk crystal, with 4 atomic layers. The lowest 2 are held at the bulk's places. Here its cell has 64 Ru, Ge and 4 Cl in all, on 1.01 nm², which makes 0.99 of the added species per nm².", "definition": "A binding energy is the energy that takes one electron out of that atom's core shell, with the other electrons relaxed and the nuclei held, as in the main line of an X-ray photoelectron spectrum (XPS). It counts from the Fermi level. For a shift from a gas, the clean face's work function is added. A shift is this line less the other, so that a positive one is a higher binding energy. Its initial-state part is the change in the depth of the shell's Kohn–Sham level without a hole, and its final-state part is the rest, which is negative where the hole is better screened. Satellites, multiplets and vibrations are left out.", "method": "Plane-wave PAW DFT in VASP 6.6.1, in r²SCAN, RPBE and PBEsol, all on that one structure, with a cutoff of 450 eV, real-space projectors, Gaussian smearing of 0.15 eV, a shifted 3×3 mesh, and the Coulomb kernel cut off across the vacuum. The PAW files are Ru, Ge_d and Cl_GW. Each energy is the difference of two self-consistent total energies, with and without the hole (ΔSCF). The hole is spherical and has no spin, and the rest of the core is frozen. The runs have no spin. The electron goes to the Fermi level. Our own classical correction, for a charge and its mirror image with the calculated dipole, takes out the repulsion of the hole's periodic images. Ge's 3d shell is in the valence, so a hole in its 3p shell stands in for one in 3d. Charges are Bader's, from critic2, and count the hole's own. They're only a rough guide to a shift, since a hole makes its atom's basin swell, and the border between two atoms of one element moves easily. So a species' gain of Bader electrons overstates what the hole draws from the slab, most of all where its atom is bonded to the surface. A bond here is a distance within about 0.4 Å of the sum of two covalent radii.", "scale": "The calculation gives only differences, so each functional is made to match one measured line of each element, which no shift depends on: Ge 3d5/2 at 36.85 eV in GeH4 gas (our estimate from the unresolved doublet's 36.9 eV in Perry and Jolly, 1973, on a later calibration); Cl 2p3/2 at 207.39 eV in HCl gas (as given by Beach, 1985); Ru 3d5/2 at 280 eV from the Fermi level in ruthenium (as given by the X-Ray Data Booklet).", "known_errors": "Our lab check was on faces of metals, clean and with atoms or small molecules. r²SCAN missed 19 measured shifts of the substrate's own top atoms by 0.07 eV on average, or 20% of their mean size (RPBE by 0.06 eV and PBEsol by 0.06 eV), and by 0.1 at most, and had the right sign in 15 of the 15 of 0.2 eV or more. It missed 34 binding energies by 0.20 eV on average, or 0.05% (RPBE by 0.26 eV and PBEsol by 0.27 eV), and by 0.7 at most. In a change of those from one species or surface to another it missed by 0.29 eV, or 23% of the changes' mean size. That met our own marks. It had no case like this one, with such a species on this sort of substrate, so these values' errors may be larger. On the molecules by which we chose the PAW files, r²SCAN's shifts differed on average from those of all-electron PySCF, whose whole core relaxes, by 0.04 eV for Ge (1%; 5 molecules; 0.10 eV in the final-state part alone), 0.09 eV for Cl (3%; 7 molecules; 0.03 eV in the final-state part alone) and 0.34 eV for Ru (5%; 3 molecules; 0.07 eV in the final-state part alone). In tests on Al, Cu or Ru, a line moved by 0.02 eV on average and 0.07 at most with the holes twice as far apart, at the same coverage (6 holes, in PBEsol); by 0.01 eV on average and 0.02 at most with a finer k-mesh (6 holes, in PBEsol); by 0.04 eV on average and 0.14 at most with a cutoff of 600 eV and exact projectors (6 holes, in r²SCAN). At the top of a tall species the holes' distance moved one by 0.11 eV. No thicker slab of a metal was tested. No shift of a surface species from a free molecule was checked against measurements, and such a one also has the error of the face's vacuum level. The lines are for this coverage, and include the field of the species in the other cells. In three PBEsol tests outside metals, a quarter of the coverage moved a line by 0.14 to 0.37 eV, or 14 to 27% of the species' change to the vacuum level. A line also depends on its structure: bonds 0.02 Å shorter moved one molecule's Hf 4f by 0.22 eV.", "substrate": {"about": "Its own lines are of a hole in a supercell of 96 atoms of the bulk crystal, at the slab's calculated lattice. The scales' crystals have lattices of their own, so even a pure metal's line can differ a little from the one that sets its scale.", "binding_energy_eV": {"Ru 3d5/2": {"r²SCAN": 279.99, "RPBE": 280.0, "PBEsol": 279.99}}, "clean_face's_work_function_eV": {"r²SCAN": 5.05, "RPBE": 4.87, "PBEsol": 5.17}, "work_function_with_the_species_in_r²SCAN_eV": 5.29}, "lines": [{"line": "Ge 3d5/2", "atom": "Ge1", "which_is": "Ge in ClGe, bonded to Cl, and to 3 Ru of the surface", "atoms_like_it_with_itself": 1, "bond_lengths_ang": {"Cl": [2.15], "surface Ru": [2.43, 2.43, 2.46]}, "height_over_the_clean_face's_outermost_heavy_atom_ang": 1.9, "binding_energy_eV": {"r²SCAN": 28.88, "RPBE": 29.03, "PBEsol": 29.04}, "shifts": [{"from": "free GeCl4's Ge bonded to 4 Cl", "eV": {"r²SCAN": -5.49, "RPBE": -5.33, "PBEsol": -5.04}, "initial-state_part_in_r²SCAN_eV": -2.21, "final-state_part_in_r²SCAN_eV": -3.28}], "in_r²SCAN": {"bader_charge_without_and_with_the_hole_e": [0.59, 0.33], "species'_gain_of_bader_electrons_with_the_hole": 1.19, "correction_for_the_hole's_images_already_included_eV": 0.0}}, {"line": "Cl 2p3/2", "atom": "Cl2", "which_is": "Cl, bonded to 3 Ru of the surface", "atoms_like_it_with_itself": 3, "bond_lengths_ang": {"surface Ru": [2.46, 2.47, 2.5]}, "height_over_the_clean_face's_outermost_heavy_atom_ang": 1.9, "binding_energy_eV": {"r²SCAN": 198.78, "RPBE": 198.87, "PBEsol": 198.92}, "shifts": [{"from": "free GeCl4's Cl bonded to Ge", "eV": {"r²SCAN": -2.69, "RPBE": -2.68, "PBEsol": -2.41}, "initial-state_part_in_r²SCAN_eV": 0.45, "final-state_part_in_r²SCAN_eV": -3.14}], "in_r²SCAN": {"bader_charge_without_and_with_the_hole_e": [-0.46, -0.02], "species'_gain_of_bader_electrons_with_the_hole": 0.64, "range_of_the_like_atoms'_initial-state_shifts_from_this_one_eV": [-0.03, 0.05], "correction_for_the_hole's_images_already_included_eV": 0.0}}, {"line": "Cl 2p3/2", "atom": "Cl3", "which_is": "Cl in ClGe, bonded to Ge", "atoms_like_it_with_itself": 1, "bond_lengths_ang": {"Ge": [2.15]}, "height_over_the_clean_face's_outermost_heavy_atom_ang": 4.0, "doubt": "The hole draws much of an electron from the slab, although it lies over 4 Å above the surface. That state may be weak in a spectrum, whose main line would then lie higher.", "binding_energy_eV": {"r²SCAN": 198.23, "RPBE": 198.33, "PBEsol": 198.31}, "shifts": [{"from": "free GeCl4's Cl bonded to Ge", "eV": {"r²SCAN": -3.24, "RPBE": -3.21, "PBEsol": -3.02}, "initial-state_part_in_r²SCAN_eV": -0.68, "final-state_part_in_r²SCAN_eV": -2.56}], "in_r²SCAN": {"bader_charge_without_and_with_the_hole_e": [-0.5, 0.04], "species'_gain_of_bader_electrons_with_the_hole": 0.9, "correction_for_the_hole's_images_already_included_eV": -0.08}}, {"line": "Ru 3d5/2", "atom": "Ru4", "which_is": "surface Ru bonded to 9 Ru, and to Cl of the species", "atoms_like_it_with_itself": 9, "bond_lengths_ang": {"Ru": "2.56 to 2.72", "species Cl": [2.51]}, "height_over_the_clean_face's_outermost_heavy_atom_ang": 0.0, "binding_energy_eV": {"r²SCAN": 279.75, "RPBE": 279.77, "PBEsol": 279.79}, "shifts": [{"from": "the substrate's own line", "eV": {"r²SCAN": -0.25, "RPBE": -0.23, "PBEsol": -0.2}, "initial-state_part_in_r²SCAN_eV": -0.19, "final-state_part_in_r²SCAN_eV": -0.06}], "in_r²SCAN": {"bader_charge_without_and_with_the_hole_e": [0.12, -0.17], "range_of_the_like_atoms'_initial-state_shifts_from_this_one_eV": [-0.1, 0.01], "correction_for_the_hole's_images_already_included_eV": 0.0}}, {"line": "Ru 3d5/2", "atom": "Ru5", "which_is": "surface Ru bonded to 9 Ru, and to Ge of the species", "atoms_like_it_with_itself": 3, "bond_lengths_ang": {"Ru": "2.57 to 2.79", "species Ge": [2.43]}, "height_over_the_clean_face's_outermost_heavy_atom_ang": 0.0, "binding_energy_eV": {"r²SCAN": 279.56, "RPBE": 279.57, "PBEsol": 279.58}, "shifts": [{"from": "the substrate's own line", "eV": {"r²SCAN": -0.44, "RPBE": -0.42, "PBEsol": -0.41}, "initial-state_part_in_r²SCAN_eV": -0.4, "final-state_part_in_r²SCAN_eV": -0.04}], "in_r²SCAN": {"bader_charge_without_and_with_the_hole_e": [-0.1, -0.39], "range_of_the_like_atoms'_initial-state_shifts_from_this_one_eV": [0.0, 0.07], "correction_for_the_hole's_images_already_included_eV": 0.0}}], "agreement_of_the_functionals": {"shifts_whose_sign_they_agree_on": 5, "shifts_whose_sign_they_disagree_on": 0, "their_mean_span": "0.20 eV, or 8% of the shifts' mean size"}, "clean_face's_top_atoms'_binding_energies_in_r²SCAN_eV": ["Ru bonded to 9 Ru, 0.0 Å deep: 279.65", "Ru bonded to 12 Ru, 2.0 Å deep: 280.16"], "structure": {"about": "In Å, with z along the outward normal. The atoms with lines are numbered, and the rest of the species and the slab's nearest atoms follow.", "cell_ang": [[10.788, 0.0, 0.0], [-5.394, 9.343, 0.0], [0.0, 0.0, 21.0]], "atoms": ["Ge1 0.00 0.00 0.00", "Cl2 -1.42 -3.95 0.08", "Cl3 0.01 0.03 2.15", "Ru4 -2.74 1.55 -1.88", "Ru5 -0.03 1.58 -1.85", "Cl -2.79 3.11 0.08", "Cl -5.45 -0.02 0.09", "Ru 1.34 -0.85 -1.84", "Ru -4.07 3.86 -1.86", "Ru -1.42 -5.47 -1.86", "Ru -1.42 -0.81 -1.84", "Ru -2.74 -3.15 -1.85", "Ru -5.46 1.49 -1.86", "Ru -4.11 -0.81 -1.84", "Ru -1.40 3.86 -1.84", "Ru -6.79 -0.82 -1.84", "Ru -0.06 -3.16 -1.86", "Ru -4.11 2.31 -3.91", "Ru -1.40 2.30 -3.93", "Ru 1.31 2.30 -3.92", "Ru -2.75 -0.04 -3.90", "Ru -0.05 -0.04 -3.90", "Ru 1.28 3.84 -1.87", "Ru 2.62 1.54 -1.88"]}, "run_times": ["the ground state of a slab in VASP, in PBEsol and then RPBE and then r²SCAN (69 atoms): 1,131 s on 16 vCPUs (AMD EPYC).", "a core hole of a slab in VASP, in PBEsol and then RPBE and then r²SCAN, 5 runs (69 atoms): 1,377 to 3,324 s each on 16 vCPUs (AMD EPYC, Intel Xeon)."]}